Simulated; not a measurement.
{"formula": "Pt12Si5", "space_group": "I4/m", "property": "core-level shift in X-ray photoemission", "of": {"line": "Si 2p", "reference": "silicon, in space group 227"}, "method": {"name": "r²SCAN without spin–orbit coupling, with a core electron lifted to the Fermi level on one atom in a supercell of 51 atoms, and the valence electrons relaxed (ΔSCF). Our own script subtracts the reference crystal's result", "program": "VASP 6.6.1, with our DFT code and pydefect 0.10.1 for a charged supercell's images", "known_error": "In our tests on 43 lines of metals it missed the measured shifts by 0.3 eV on average, and Pd's and Pt's in intermetallics were about 0.6 too high."}, "notes": ["The reference is counted from its valence band's top, so the shift is higher than it would be from its Fermi level, by up to its gap. The reference's hole is corrected for its periodic images, and that is subtracted with it.", "The sites of Si are numbered as the structure lists them, and a value without a site is the mean over its atoms.", "A positive shift is a higher binding energy than the reference's. The initial-state part is from the level's depth in the ground state, and the screening part is positive where the hole is screened less well than in the reference. Satellites, vibrations and surfaces are left out.", "The level's depth is from the crystal's own cell, and the screening part from two runs of the supercell with the same settings, with the hole and without. There the hole's atom is a species of its own, and the others may have softer PAW files.", "The reference was calculated at its measured structure.", "The remaining notes are on the crystal's structure and ground state.", "A real form can lie above another if it is made at high pressure or temperature. DFT can also misrank two forms, as r²SCAN puts rutile above anatase, and hcp Co above bcc."], "caution": "The crystal's structure or ground state is in some doubt; see the notes after the results.", "values": {"binding_energy_from_the_fermi_level_eV": 100.22, "binding_energy_shift_eV": 1.43, "initial_state_part_eV": 1.58, "screening_part_eV": -0.15, "binding_energy_from_the_fermi_level_by_site_eV": {"Si1": 99.98, "Si2": 100.28}, "binding_energy_shift_by_site_eV": {"Si1": 1.19, "Si2": 1.49}, "initial_state_part_by_site_eV": {"Si1": 1.25, "Si2": 1.66}, "screening_part_by_site_eV": {"Si1": -0.06, "Si2": -0.17}, "counted_from": "the Fermi level", "reference_counted_from": "the valence band's top"}, "structure": {"cell": {"a": 9.53, "c": 5.527}, "sites": [["Pt", "8h", 0.0552, 0.3674, 0], ["Pt", "16i", 0.1217, 0.8255, 0.2499], ["Si", "2a", 0, 0, 0], ["Si", "8h", 0.1967, 0.5768, 0]], "relaxed_in": "r²SCAN", "starting_structure": "a calculated one from the Materials Project"}, "ground_state": {"method": "r²SCAN", "program": "our DFT code", "energy_above_hull_meV_per_atom": 122, "magnetic_order": "none"}, "notes_on_the_results": {"notes": ["The remaining notes are on the crystal's structure and ground state.", "Another structure of this formula, one from the Materials Project in space group P4/n, lies 30 meV per atom below the crystal."]}, "run_times": {"this_property": ["Our DFT code, r²SCAN DFPT permittivity and Born charges with their ground state (2 atoms, 9×9×9 k-mesh, further k-points of its own for the field's response): 3 s on 4 vCPUs (AMD EPYC).", "pydefect, image-charge correction: 2 s on 4 vCPUs (AMD EPYC).", "Its runs, timed or not, include those on its reference."]}}